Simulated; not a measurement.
{"property": "capture of carriers at a defect's level", "host": "bixbyite Y₂O₃", "formula": "Y2O3", "space_group": "Ia-3", "defect": "Ni on a site of Y", "symbol": "Ni_Y", "level": "(+1/0)", "lies_on": "site 1 of Y's 2 kinds (6 O at a mean 2.28 Å in the crystal)", "series": ["Capture at the levels of Ni_Y in bixbyite Y₂O₃", "Capture at the (+1/0) level of Ni_Y in bixbyite Y₂O₃, alone and with a neighbouring defect", "Capture at the (+1/0) level of defects on a site of Y in bixbyite Y₂O₃", "Capture at the (+1/0) level of Ni on a cation's site, in several hosts"], "method": "Every value is calculated by DFT, and not measured, in our plane-wave PAW DFT code. Each is under its method's name: the screened hybrid HSE06; DD-r²SCAN, which is r²SCAN with a share of 1/ε∞ = 0.267 of unscreened exact exchange; the middle-range hybrid HISS; or plain r²SCAN, whose gap is too narrow. The cell has 160 sites, on r²SCAN's lattice, with one mean-value k-point and smooth cutoffs centred on 510 eV (HSE06 and HISS) and 540 eV (DD-r²SCAN and r²SCAN). Each charge's start came from a search of many sites, shapes and spins in r²SCAN and HSE06. HSE06 relaxed those starts. To find two states that a downhill path joins, one charge's structure is then given the other charge and relaxed. Each method relaxed both states at those spins, and followed each along the line through the minima, with closed shells kept unpolarised. Lower electronic states were searched for at both minima's structures, and not at the other points. The points take a looser SCF tolerance than the default, which moved a test's energy by under 0.2 meV. Where the carrier leaves its orbital on the defect, the difference of the two curves is extended as a straight line. Levels have Kumagai and Oba's correction (Phys. Rev. B 89, 195205), and count from that method's own band edges. The ions beyond the cell are added, as a second vibration that a point charge displaces, to the relaxation energies, Huang–Rhys factors, light, barriers and cross-sections. Cross-sections follow Alkauskas, Yan and Van de Walle (Phys. Rev. B 90, 075202), on each method's anharmonic curves. All take HSE06's electron–phonon coupling with the bands within 26 meV of the edge, uncorrected for the cell's charge, and a point charge's Sommerfeld factor at HSE06's harmonic mean mass. That analysis is by our own code. There is no spin–orbit coupling, dispersion term, vibrational entropy or narrowing of the gap by vibrations.", "lab_check": {"result": "This kind missed most of the marks that were set before it was compared with measurements. Only its levels passed. The figures are HSE06's, mostly for Si, Ge and GaN, and no gate oxide or silicon nitride was checked.", "levels": "Passed in HSE06 and DD-r²SCAN, and missed in the other two. 55 of 57 were found, and missed by 0.13 eV on average (10% of the gap), and by up to 0.67. DD-r²SCAN's missed by 0.13, HISS's by 0.18 and r²SCAN's by 0.28. Differences within a host missed by 0.14 eV, which is 90% of their mean size, though those over 0.2 eV had the right sign in 93% of pairs. The only three in oxides (Ga₂O₃ and ZnO) were all about 0.4 eV too shallow (34 to 71% of their depth). HSE06's gaps of GaN and AlN are 8% too narrow, and the other hybrids' 5 to 16% too wide. Oxides' gaps may be further off.", "relaxation_energies": "Missed. 20 were too large by 0.17 eV on average (53% of the measured mean), as an offset and not a factor, and the other hybrids' were larger still. In GaN about 0.07 eV of that comes from how the measured ones are defined. Changes within a host were good to 28%, and those over 0.1 eV had the right sign in 96% of pairs. Ten phonon energies were 37% too low, largely as they leave out the ions beyond the cell.", "light": "Missed. All 16 energies were too low, by 0.45 eV on average (17%; DD-r²SCAN's missed by 12% and HISS's by 11%) and by up to 1.3 in ZnO, though changes over 0.2 eV within a host all had the right sign. Ten widths in GaN were within 11% on average, but their order was unreliable.", "cross_sections": "Missed badly. 30 of 44 got a value. The 16 that release under three times their relaxation energy were off by a median factor of 10, and by up to 10⁵. The other 14 were off by a median factor of about 6,000, and by up to 10¹⁰ or more, nearly all too low, as were all 7 at attractive centres.", "barriers": "Missed. The cross-sections' own had a value for only 11, which missed by 0.02 eV on average, or as much as their size. Of the 16 classical barriers on the curves, 8 were under 0.1 eV, and the rest were 0.12 to 2.3 eV. So a high barrier or a small cross-section here doesn't show that the real capture is slow."}, "known_error": "A random sample, of 69 levels of 25 defects, was repeated in HSE06 in a cell about twice as large, at one k-point. In gaps over 2 eV the levels moved by 0.3% of the gap on average, the relaxation energies by 1.5% of their mean and the barriers by 5% of theirs. In narrower gaps those were 1.3%, 7% and 27%, the last mostly in a few cases. Cross-sections typically moved under twofold, but at worst by over 10⁵ (in Ge). By the later, fuller set of those repeats, about one in nine distances between the minima, and one in seven Huang–Rhys factors, moved by 10% or more. Searching 26 crossings in all coordinates changed their barriers by about 20% of their mean, and lowered 5 by over 0.1 eV. In a small cell, VASP's HSE06 repeated 172 sums of the two relaxation energies to 0.3% of their mean in the wider gaps, and to 0.5% in the narrower. In one more it ended in another electronic state, and was 55% higher. A barrier that rests on an extended curve is rough. Searching 47 defects again, with three times the random moves, found a state that was over 0.1 eV lower at 5 of their 154 stable charges (3%), all in oxides.", "definitions": "Q is the mass-weighted distance along the straight line from the higher charge's minimum (x = 0) to the lower's (x = 1). A charge's relaxation energy is its energy at the other's structure above its own minimum. Its phonon energy is from the cell's curvature along Q about that minimum, and its Huang–Rhys factor counts the phonons in its relaxation. A barrier on the curves is the least classical energy at which the two states meet, with the carrier at its band's edge. Tunnelling or a crossing off the line can make a real activation energy far lower, and a repulsive centre's field adds to it. Marcus's is (released − λ)²/4λ, for the mean relaxation energy λ, where the two are within twofold. A capture is inverted if it releases more than the final charge's relaxation energy. Light's energies are vertical ones, between the level and that band's edge. They're given where they lie in the gap and both charges keep the carrier on the defect, and don't show that it glows. A width is at half height, for a Gaussian. It takes one vibration along the line for all those in the cell, and so is narrower than they would give wherever soft and stiff ones both take part. A cross-section is for direct capture by many phonons alone, into one final structure, and is the coefficient over √(3kT/m), with the density-of-states mass. It leaves out capture through excited or hydrogen-like states, other vibrations, Auger capture and light, so a real one can be far larger. The carrier is taken to be in its band, though many oxides trap holes by themselves. A host's atom between the sites, with an empty site beside it, has sometimes just swung aside by about 1 Å, with its bonds whole. A small v is a vacancy.", "notes_with_values_in_HSE06_unless_they_name_another_method": ["In this host HSE06 traps a hole with no defect, about 0.13 eV from its band's edge. So a defect binds one only by as much as its level is deeper than that.", "Some of these results are doubtful; see the notes after them."], "band_gap_eV": {"HSE06": 5.66, "DD-r²SCAN": 6.82, "HISS": 6.42, "r²SCAN": 4.67}, "level_above_valence_band_eV": {"HSE06": 1.05, "DD-r²SCAN": 1.38, "HISS": 1.24, "r²SCAN": 0.94}, "distance_between_the_minima_u½Å": {"HSE06": 2.81, "DD-r²SCAN": 2.51, "HISS": 2.99, "r²SCAN": 2.47}, "longest_move_of_an_atom_Å": {"HSE06": 0.37, "DD-r²SCAN": 0.33, "HISS": 0.4, "r²SCAN": 0.33}, "part_of_each_relaxation_energy_from_ions_beyond_the_cell_eV": 0.29, "states": [{"charge": 1, "net_spin_μB": 0, "structure_in_HSE06": "One Ni lies on a 6-fold site of Y, with 6 O at 1.98 Å.", "relaxation_energy_eV": {"HSE06": 1.41, "DD-r²SCAN": 0.97, "HISS": 1.61, "r²SCAN": 1.15}, "phonon_energy_meV": {"HSE06": 41, "DD-r²SCAN": 34, "HISS": 43, "r²SCAN": 41}, "Huang_Rhys_factor": {"HSE06": 31.0, "DD-r²SCAN": 24.0, "HISS": 35.0, "r²SCAN": 25.0}}, {"charge": 0, "net_spin_μB": 1, "structure_in_HSE06": "One Ni lies on a 6-fold site of Y, with 6 O at 2.00 to 2.34 Å.", "relaxation_energy_eV": {"HSE06": 1.4, "DD-r²SCAN": 1.14, "HISS": 1.55, "r²SCAN": 1.21}, "phonon_energy_meV": {"HSE06": 31, "DD-r²SCAN": 32, "HISS": 31, "r²SCAN": 33}, "Huang_Rhys_factor": {"HSE06": 40.0, "DD-r²SCAN": 31.0, "HISS": 45.0, "r²SCAN": 32.0}}], "electron_capture": {"reaction": "Ni_Y(+1) + e⁻ → Ni_Y(0)", "centre": "attractive", "energy_released_eV": {"HSE06": 4.61, "DD-r²SCAN": 5.44, "HISS": 5.18, "r²SCAN": 3.73}, "barrier_rests_on_an_extended_curve_in": "HSE06, DD-r²SCAN, HISS and r²SCAN", "barrier_on_the_curves_eV": {"HSE06": "over 2.5", "DD-r²SCAN": "over 2.5", "HISS": "over 2.5"}, "Marcus's_barrier_eV": {"HSE06": 1.84, "DD-r²SCAN": "over 2.5", "HISS": 2.06, "r²SCAN": 1.38}, "emitted_light_eV": {"HSE06": 3.21, "DD-r²SCAN": 4.29, "HISS": 3.64, "r²SCAN": 2.52}, "its_width_at_0_K_eV": {"HSE06": 0.53, "DD-r²SCAN": 0.5, "HISS": 0.55, "r²SCAN": 0.52}, "absorbed_light_that_frees_the_carrier_eV": {"DD-r²SCAN": 6.41}, "doubts_on_the_cross_section": "In HSE06 the capture releases over three times its relaxation energy, where one vibration gives far too little, and other routes usually take over. An attractive centre often captures much faster through its hydrogen-like states.", "direct_multiphonon_cross_section_at_300_K_cm²": {"HSE06": "under 1e-24", "DD-r²SCAN": "under 1e-24", "HISS": "under 1e-24", "r²SCAN": "under 1e-24"}, "in_HSE06": {"coupling_eV_per_u½Å": 0.094, "coupling_taken_at": "Ni_Y(0)", "Sommerfeld_factor_at_300_K": 9.2}}, "hole_capture": {"reaction": "Ni_Y(0) + h⁺ → Ni_Y(+1)", "centre": "neutral", "energy_released_eV": {"HSE06": 1.05, "DD-r²SCAN": 1.38, "HISS": 1.24, "r²SCAN": 0.94}, "barrier_rests_on_an_extended_curve_in": "DD-r²SCAN", "barrier_on_the_curves_eV": {"HSE06": 0.02, "DD-r²SCAN": 0.05, "HISS": 0.02, "r²SCAN": 0.01}, "Marcus's_barrier_eV": {"HSE06": 0.02, "DD-r²SCAN": 0.02, "HISS": 0.02, "r²SCAN": 0.01}, "emitted_light_eV": {"DD-r²SCAN": 0.41}, "absorbed_light_that_frees_the_carrier_eV": {"HSE06": 2.44, "DD-r²SCAN": 2.52, "HISS": 2.78, "r²SCAN": 2.15}, "doubts_on_the_cross_section": "The coupling is that of one of several orbitals of nearly the same energy, so the carrier's own may differ.", "direct_multiphonon_cross_section_at_300_K_cm²": {"HSE06": 1.9e-16, "DD-r²SCAN": 1.5e-16, "HISS": 2.2e-16, "r²SCAN": 2.9e-16}, "its_range_among_the_hybrids_in_decades": 0.2, "in_HSE06": {"coupling_eV_per_u½Å": 0.0038, "coupling_taken_at": "Ni_Y(+1)", "Sommerfeld_factor_at_300_K": 1.0, "coefficient_at_300_K_cm³_per_s": 1.3e-09, "cross_section_cm²": {"150 K": 2.5e-16, "450 K": 1.6e-16}, "its_activation_energy_near_300_K_eV": -0.01}}, "agreement_between_methods": {"the_level_lies": {"in the gap's lower half": "HSE06, DD-r²SCAN, HISS and r²SCAN"}, "the_lower_barrier_on_the_curves_is": {"the hole's": "HSE06, DD-r²SCAN, HISS and r²SCAN"}, "the_electron's_capture_is": {"inverted": "HSE06, DD-r²SCAN, HISS and r²SCAN"}, "the_hole's_capture_is": {"not inverted": "HSE06, HISS and r²SCAN", "inverted": "DD-r²SCAN"}, "range_of_λ_among_the_hybrids_as_percent_of_its_mean": 39}, "atoms_in_HSE06": {"orbital_that_takes_the_carrier": "By Löwdin's projections at x = 0.5 and one k-point, which can make like atoms differ, it has 48% on Ni1 (mostly d), 15% on O3 (mostly p) and 15% on O6 (mostly p), and 0% on the half of the atoms that is furthest from the defect.", "bonds_and_near_distances_that_change_most_Å_from_+1_to_0": ["O6–Ni1 1.976 → 2.342", "O3–Ni1 1.976 → 2.331", "Y1–O6 2.362 → 2.207", "Y2–O3 2.362 → 2.209", "Y4–O6 2.348 → 2.197", "Y3–O3 2.348 → 2.198"], "columns": "atom | place at x = 0, in Å from the defect's middle | move to x = 1, in Å | moments at x = 0 and 1, in μB | Bader charges likewise", "nearest_atoms": ["Ni1 | 0.00 0.00 0.00 | 0.00 0.00 0.00 | 0.00 1.10 | 1.58 1.48", "O1 | 0.82 -1.29 -1.25 | 0.03 0.00 -0.02 | 0.00 -0.06 | -1.28 -1.34", "O2 | 1.25 -0.82 1.29 | -0.02 -0.04 0.03 | 0.00 -0.06 | -1.28 -1.34", "O3 | -1.29 -1.25 0.82 | -0.23 -0.17 0.23 | 0.00 0.06 | -1.28 -1.43", "O4 | -0.82 1.29 1.25 | -0.03 0.00 0.02 | 0.00 -0.06 | -1.28 -1.34", "O5 | -1.25 0.82 -1.29 | 0.02 0.04 -0.03 | 0.00 -0.06 | -1.28 -1.34", "O6 | 1.29 1.25 -0.82 | 0.24 0.17 -0.23 | 0.00 0.06 | -1.28 -1.43", "Y1 | 2.23 0.03 -2.60 | 0.03 0.03 -0.01 | 0.00 0.00 | 2.23 2.23", "Y2 | -2.23 -0.03 2.60 | -0.03 -0.03 0.02 | 0.00 0.00 | 2.23 2.23", "Y3 | -2.63 -2.98 -0.05 | -0.02 -0.02 0.04 | 0.00 0.00 | 2.23 2.23", "Y4 | 2.63 2.98 0.05 | 0.02 0.02 -0.04 | 0.00 0.00 | 2.23 2.23", "O7 | 1.38 4.17 -1.49 | 0.00 0.10 0.00 | 0.00 0.00 | -1.49 -1.49"]}, "curves_in_HSE06": {"columns": "x | Q in u½Å | the cell's energy in eV above its own minimum, of Ni_Y(+1) | of Ni_Y(0). Brackets mark a point that the curve leaves out, as one charge's electrons are changing their state there or before it, and a dash one that wasn't obtained.", "points": ["-0.99 | -2.77 | 2.660 | –", "-0.78 | -2.18 | 1.451 | –", "-0.55 | -1.55 | 0.644 | –", "-0.32 | -0.90 | 0.190 | (1.609)", "0.00 | 0.00 | 0.000 | 1.104", "0.25 | 0.70 | 0.090 | 0.585", "0.50 | 1.41 | 0.328 | 0.245", "0.75 | 2.11 | 0.677 | 0.058", "1.00 | 2.81 | 1.113 | 0.000", "1.38 | 3.88 | 1.889 | 0.124", "1.85 | 5.19 | (2.874) | 0.576", "2.35 | 6.61 | (3.773) | 1.369", "2.93 | 8.23 | – | 2.555"]}, "host_crystal": {"primitive_cell_Å": ["5.3045 5.3045 5.3045", "5.3045 -5.3045 -5.3045", "-5.3045 5.3045 -5.3045"], "supercell_matrix": [[-1, 1, 0], [0, -1, 1], [1, 2, 1]], "nearest_image_Å": 15, "means_over_directions_in_r²SCAN": {"optical_permittivity": 3.75, "static_permittivity": 12.8, "mean_longitudinal_optical_phonon_meV": 74}, "masses_of_one_band_and_valley_in_HSE06": {"electron": {"density_of_states": 0.52, "harmonic_mean": 0.52}, "hole": {"density_of_states": 2.9, "harmonic_mean": 2.5}}}, "notes_on_the_results": {"notes_with_values_in_HSE06_unless_they_name_another_method": ["At the other charge's structure Ni_Y(+1) has a lower electronic state than the one whose values are given: by 0.30 eV in HSE06 (net spin 0 μB), 0.50 eV in HISS (net spin 0 μB) and 0.07 eV in r²SCAN (net spin 0 μB)."]}, "run_times": ["HSE06 relaxation and search for lower electronic states in our DFT code, 3 runs (160 atoms): 61 to 80 s each on one H100.", "HSE06 in our DFT code: both charges' relaxations, the points of both curves, and the searches for lower electronic states (160 atoms): 371 s on one H100.", "HSE06 relaxation of the perfect supercell, and band edges in the primitive cell, in our DFT code (160 atoms): 20 s on one H200.", "HSE06 electron–phonon couplings with the band edges in our DFT code (160 atoms): 348 s on one H100.", "DD-r²SCAN in our DFT code: both charges' relaxations, the points of both curves, and the searches for lower electronic states (160 atoms): 720 s on one H100.", "DD-r²SCAN relaxation of the perfect supercell, and band edges in the primitive cell, in our DFT code (160 atoms): 20 s on one H200.", "HISS in our DFT code: both charges' relaxations, the points of both curves, and the searches for lower electronic states (160 atoms): 456 s on one H100.", "HISS relaxation of the perfect supercell, and band edges in the primitive cell, in our DFT code (160 atoms): 37 s on one H200.", "r²SCAN in our DFT code: both charges' relaxations, the points of both curves, and the searches for lower electronic states (160 atoms): 2,640 s on 32 vCPUs (AMD EPYC 9755).", "r²SCAN relaxation of the perfect supercell, and band edges in the primitive cell, in our DFT code (160 atoms): 18 s on 32 vCPUs (AMD EPYC)."]}